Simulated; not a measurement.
{"what": "Decomposition of AlF in the gas", "formula": "AlF", "about": "The first step by which one uncharged molecule falls into two, in the gas, which competes with atomic layer deposition. Routes of several steps, chains of radicals, reactions between molecules and those on surfaces weren't searched, and any of them can be far faster. The molecule is a precursor, a co-reactant or a possible by-product of a cycle that deposits a conductor, and may never have been made. Formulas show which atoms are joined, and no multiple bonds.", "method": {"program": "The DFT code, in Gaussian basis sets, with all electrons and scalar relativity (X2C), but for the values that are marked as in plane waves.", "search": "The learned potential OrbMol-v2 searched each species' shapes, conformers and spins. It also ranked the breaking of every bond outside a ring, and the usual eliminations, in which an atom or group moves through a ring of up to six to another that then leaves. It sought the saddles of up to six with low products. DFT followed the loss of each ligand from a metal, and what the potential found likeliest of the rest. Retro-ene steps, those that break two bonds of a ring, and most within one alkyl group weren't searched.", "structures": "The lowest few forms of each low spin, and the saddles, were relaxed in PBE0-D3(BJ), which also gave the harmonic vibrations. That used x2c-TZVPPall on C and H, and the energies' basis on other atoms.", "energies": "Single points on those structures, each with a search for lower electronic states, in x2c-TZVPPall (quadruple zeta from K on) with added diffuse functions, and with no counterpoise correction. Open shells are unrestricted, and so is a singlet where that lowers it. Each species has the spin that is lowest in ωB97M-V, which is the main method, and a saddle has the molecule's. ωB97M(2) is a double hybrid, which can fail badly for a partly filled d shell.", "CCSD(T)": "On restricted Hartree–Fock orbitals, in x2c-TZVPPall, plus MP2's change on going to x2c-QZVPPall with added diffuse functions. Hf to Hg instead have cc-pwCVTZ-PP and cc-pwCVQZ-PP, with core potentials. The valence is correlated, with any shells just under it. It isn't extrapolated to a complete basis.", "plane_waves": "Four functionals that are used on metals' surfaces are shown for comparison, and enter no rate. They are PAW single points on the same structures and spins, with 10 Å or more between periodic images, and cutoffs centred on 510 or 570 eV. RPBE has no dispersion, and optB88-vdW is close kin to rev-vdW-DF2, so their agreement shows little.", "thermal_terms": "An ideal gas of rigid rotors with unscaled harmonic vibrations, in one conformer. The entropy of modes under about 100 cm⁻¹ is damped by Grimme's formula. All the methods share these terms, and the spin–orbit shift.", "charges_and_bond_orders": "Intrinsic charges come from the DFT code's own form of intrinsic atomic orbitals, and bond orders are Wiberg–Mayer indices in similar orbitals.", "rates": "A channel with a saddle has transition-state theory's rate, with no tunnelling. One without is a rough ceiling, as no path was calculated: the equilibrium constant, times the rate at which its products would rejoin at every collision of hard spheres 5 Å across. That ceiling and kT/h cap every channel. A barrier to rejoining, a change of spin or the need to line up can make the real rate lower by powers of ten. Each is then slowed to 100 Pa of N2 by Lindemann and Hinshelwood's formula, with strong collisions and harmonic states. They're forward rates alone, and an error of 10 kJ/mol changes one 8-fold at 300 °C. The shared entropies' error can be tenfold too, and isn't in the spread."}, "check_against_measurements": "On 36 measured main-group bond enthalpies (nearly all to H, halogens or alkyls, and none of them to Ga or In), ωB97M-V is off by a mean of 10 kJ/mol (3.1%), and passes the marks that were set beforehand. Those had too few cases like this molecule's fastest channel to check it. Against 5 measured rates of silanes' and aluminium alkyls' eliminations at high pressure, the rates were off by a mean factor of 18.1 in ωB97M-V, 19.8 in PBE0-D3(BJ) and 86.0 in r²SCAN-D4. As free-energy barriers, in ωB97M-V, 8 differences between them of over 0.2 eV (0.68 on average) were 29% off, and 100% had the right sign. So ωB97M-V missed our pass mark (tenfold, with differences under 50% off and 85% right in sign). No transition metal's rate was checked, nor the slowing at low pressure.", "searched": {"starts_of_the_molecule": 8, "channels_ranked_by_the_learned_potential": 1, "saddles_sought": 0, "saddles_that_it_found": 0}, "channels": [{"reaction": "AlF → Al + F", "how": "a ligand leaves the metal", "products_less_the_molecule": {"enthalpy_at_298_K_kJ_per_mol": {"ωB97M-V": 680.3, "PBE0-D3(BJ)": 650.6, "r²SCAN-D4": 662.4, "ωB97M(2)": 674.0, "CCSD(T)": 669.6}, "agreement": "They agree on its sign, and span 30 kJ/mol, or 4% of ωB97M-V's.", "the_same_in_plane_waves": {"rev-vdW-DF2": 690.3, "r²SCAN+rVV10": 668.0, "optB88-vdW": 686.1, "RPBE": 650.9}, "spin–orbit_shift_within_those_kJ_per_mol (only degenerate radicals' and atoms' first-order lowering)": -2.6, "PBE0-D3(BJ)_entropy_at_298_K_and_1_bar_J_per_mol_K": 108}, "ceiling_on_the_forward_rate_at_300_°C": {"log10_per_s_in_100_Pa_of_N2": {"ωB97M-V": -54.7, "PBE0-D3(BJ)": -52.0, "r²SCAN-D4": -53.0, "ωB97M(2)": -54.1, "CCSD(T)": -53.7}, "in_ωB97M-V": {"at_high_pressure": {"log10_per_s": -46.2, "Arrhenius_energy_kJ_per_mol": 681, "log10_of_the_prefactor_per_s": 15.8}, "log10_of_the_share_of_10_Pa_of_this_reactant_that_this_step_alone_would_split_at_equilibrium": -26.1}}}], "these_channels_together": {"conditions": "10 Pa of the vapour in 100 Pa of N2. In ωB97M-V at 300 °C the fastest is AlF → Al + F, which has only a ceiling. It's for single molecules, with no oligomer counted.", "fastest_of_them_at_300_°C": "the same in every method", "log10_of_the_ceiling_on_the_forward_rate_per_s": {"100 °C": {"ωB97M-V": -87.6, "PBE0-D3(BJ)": -83.4, "r²SCAN-D4": -85.1, "ωB97M(2)": -86.7, "CCSD(T)": -86.1}, "200 °C": {"ωB97M-V": -67.6, "PBE0-D3(BJ)": -64.4, "r²SCAN-D4": -65.7, "ωB97M(2)": -66.9, "CCSD(T)": -66.5}, "300 °C": {"ωB97M-V": -54.7, "PBE0-D3(BJ)": -52.0, "r²SCAN-D4": -53.0, "ωB97M(2)": -54.1, "CCSD(T)": -53.7}, "400 °C": {"ωB97M-V": -45.6, "PBE0-D3(BJ)": -43.2, "r²SCAN-D4": -44.2, "ωB97M(2)": -45.1, "CCSD(T)": -44.7}}, "spread_across_methods_in_powers_of_ten": {"100 °C": 4.2, "200 °C": 3.3, "300 °C": 2.7, "400 °C": 2.3}, "°C_at_which_the_ceiling_on_the_forward_rate_reaches_0.01_per_s": {"ωB97M-V": "over 800", "PBE0-D3(BJ)": "over 800", "r²SCAN-D4": "over 800", "ωB97M(2)": "over 800", "CCSD(T)": "over 800"}, "°C_at_which_AlF → Al + F_alone_would_split_1%_of_10_Pa_of_its_reactant_at_equilibrium": {"ωB97M-V": "over 800", "PBE0-D3(BJ)": "over 800", "r²SCAN-D4": "over 800", "ωB97M(2)": "over 800", "CCSD(T)": "over 800"}}, "species": [{"species": "AlF", "spin_in_ωB97M-V": "singlet", "in_PBE0-D3(BJ)": {"ligands": [{"ligand": "F", "count": 1, "distances_Å": {"Al–F": [1.666]}, "summed_bond_order": 0.71, "intrinsic_charge_e": -0.62}], "centre's_charge_e": {"intrinsic": 0.62, "Bader": 0.92}, "dipole_moment_D": 1.47, "highest_filled_level_eV": -7.19, "orbital_gap_eV": 5.79, "zero_point_energy_kJ_per_mol": 4.7, "entropy_at_298_K_J_per_mol_K": 215, "atoms_Å": "Al 0.000 0.000 0.000; F 0.806 0.757 1.246"}}, {"species": "Al", "spin_in_ωB97M-V": "doublet"}, {"species": "F", "spin_in_ωB97M-V": "doublet"}], "relaxed_again_in_plane_waves": {"method": "From the same search, relaxed in rev-vdW-DF2 with the spin held, and with vibrations by finite differences. Its entropy is harmonic, at 1 bar, with softer modes raised to 50 cm⁻¹.", "species": [{"species": "AlF", "in_rev-vdW-DF2": {"spin": "singlet", "entropy_at_298_K_J_per_mol_K": 215, "wavenumbers_cm⁻¹_(imaginary_as_negative)": "750"}}]}, "run_times": ["search over shapes, conformers and spins, with the learned potential OrbMol-v2 (2 atoms): 14 s on 4 vCPUs (AMD EPYC).", "rev-vdW-DF2 relaxations and vibrations in plane waves, in the DFT code (2 atoms): 82 s on 8 vCPUs (AMD EPYC).", "single points in four functionals in plane waves, in the DFT code, 4 runs (1 to 2 atoms): 46 to 881 s each on 8 vCPUs (AMD EPYC).", "PBE0-D3(BJ) relaxations and vibrations, in the DFT code, 3 runs (1 to 2 atoms): 5 to 8 s each on 4 vCPUs (AMD EPYC).", "single points in four functionals, with PBE0's charges and bond orders, in the DFT code, 3 runs (1 to 2 atoms): 7 to 12 s each on 4 vCPUs (AMD EPYC).", "survey of the ways to fall apart, with the learned potential OrbMol-v2 (2 atoms): 24 s on 4 vCPUs (AMD EPYC).", "CCSD(T) in a triple-zeta basis, and MP2 in a quadruple-zeta one, in the DFT code, 3 runs (1 to 2 atoms): 4 to 5 s each on 4 vCPUs (AMD EPYC)."]}